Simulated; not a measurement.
{"formula": "CuGaO2", "space_group": "R-3m", "property": "relaxed structure and ground state", "method": {"name": "BEEF-vdW", "program": "VASP 6.6.1", "in_general": "The crystal is relaxed with density functional theory in VASP, a plane-wave PAW code, using BEEF-vdW, a nonlocal van der Waals functional that was trained on molecules, solids and surfaces, with spin. DFT starts from a learned potential's guess (PET-MAD or PET-OMat) where that lies near the starting structure, and from the starting structure too where the guess goes far. A few collinear magnetic orders are tried wherever a moment survives, and the relaxation keeps the starting symmetry unless such an order lowers it. All this is at 0 K, for perfectly ordered crystals, without zero-point energy, spin–orbit coupling or a Hubbard U. VASP gives the energies, forces and stresses, and our own optimiser moves the atoms and the cell, with the stress corrected for the finite cutoff."}, "structure": {"cell": {"a": 3.037, "c": 17.419}, "sites": [["Cu", "3a", 0, 0, 0], ["Ga", "3b", 0, 0, 0.5], ["O", "6c", 0, 0, 0.1082]], "relaxed_in": "BEEF-vdW", "starting_structure": "a calculated one from the Materials Project", "before_relaxation": {"space_group": "R-3m", "cell": {"a": 2.971, "c": 17.187}, "sites": [["Cu", "3a", 0, 0, 0], ["Ga", "3b", 0, 0, 0.5], ["O", "6c", 0, 0, 0.1078]]}}, "values": {"volume_Å3_per_atom": 11.6, "density_g_per_cm3": 5.92, "formation_energy_eV_per_atom": -1.311, "band_gap_eV": 0.76, "least_direct_gap_eV": 1.48, "magnetic_order": "none"}, "notes_on_the_results": {"notes": ["Relaxed CuGaO₂: space group R-3m, 4 atoms in the primitive cell, 11.60 Å³ per atom, 5.92 g/cm³", "Neighbours: Cu has 2 O at 1.88 Å (180° apart). Ga has 6 O at 2.03 Å [GaO₆ octahedron, angles 83 to 97°]. O has 1 Cu at 1.88 Å and 3 Ga at 2.03 Å. The shortest Cu–Cu distance is 3.04 Å, Ga–Ga 3.04 Å and Cu–Ga 3.39 Å.", "Formation energy: −1.311 eV per atom, from fcc Cu (space group Fm-3m), α-Ga (space group Cmce) and O₂ molecules.", "Magnetism: no moments. No lower state came from starting with parallel or opposed spins.", "Band gap (BEEF-vdW): 0.76 eV, indirect, from a point near k = (0.18, 0.41, 1) to Γ. The least direct gap is 1.48 eV, at Γ. Here k is in the reciprocal axes of the conventional cell."]}, "run_times": {"this_calculation": ["The learned potential PET-MAD, first guess at the structure, which DFT may not use (4 atoms): 10 s on 4 vCPUs (AMD EPYC).", "VASP, BEEF-vdW single point, 4 runs: from 13 s (4 atoms, 256 k-points, light settings) to 88 s (8 atoms, 128 k-points, spin-polarised, light settings) on 16 vCPUs, summing to 2.6 min.", "The learned potential PET-OMat, finite-difference Hessian to precondition DFT's relaxation (4 atoms): 10 s on 4 vCPUs (AMD EPYC).", "VASP, BEEF-vdW relaxation (4 atoms, 256 k-points, 3 steps): 43 s on 16 vCPUs (Intel Xeon).", "VASP, BEEF-vdW single point with band energies (4 atoms, 400 k-points, bands at 281 k-points): 45 s on 16 vCPUs (Intel Xeon).", "Together these used 66 vCPU-minutes."]}}